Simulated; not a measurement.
{"formula": "C10H18FNO3", "space_group": "P2_1", "property": "band gap", "method": {"name": "HSE06, without phonons or spin–orbit coupling, but for the values that name the coupling", "program": "dft", "known_error": "In our tests on crystals of molecules or rare-gas atoms, HSE06's gap was 2 to 4.6 eV narrower than our G₀W₀'s and 3.8 narrower than one measured band gap, though 0.3 above one edge of absorption."}, "notes": ["HSE06's band edges were sought on its k-mesh, at points where the ground state's bands lie at or near their edges, and where its own levels pointed to a narrower gap. So a place that symmetry doesn't fix is usually taken from those bands, and is only rough.", "Coordinates of k are in the reciprocal axes of the conventional cell."], "values": {"band_gap_eV": 6.54, "gap_type": "indirect", "valence_top_at": "zone-boundary point k = (0.5, 0, 0)", "conduction_bottom_at": "Γ", "least_direct_gap_eV": 6.64, "least_direct_gap_at": "near k = (0.09, 0, 0.05)", "band_gap_with_spin_orbit_eV": 6.54}, "structure": {"cell": {"a": 7.69, "b": 8.58, "c": 8.249, "beta": 96.82}, "sites": [["C", "2a", 0.0668, 0, 0.2338], ["C", "2a", 0.1188, 0.4335, 0.0171], ["C", "2a", 0.1421, 0.1169, 0.6583], ["C", "2a", 0.2012, 0.5698, 0.1169], ["C", "2a", 0.2123, 0.0965, 0.4953], ["C", "2a", 0.2571, 0.5145, 0.7784], ["C", "2a", 0.2543, 0.2534, 0.4248], ["C", "2a", 0.3487, 0.6481, 0.8739], ["C", "2a", 0.3677, 0.9861, 0.5119], ["C", "2a", 0.3726, 0.6197, 0.0572], ["H", "2a", -0.008, 0.4025, 0.0534], ["H", "2a", 0.0304, 0.1962, 0.6453], ["H", "2a", 0.1019, 0.0047, 0.7033], ["H", "2a", 0.11, 0.6682, 0.1057], ["H", "2a", 0.1386, 0.3282, 0.4146], ["H", "2a", 0.2044, 0.3307, 0.0318], ["H", "2a", 0.2253, 0.5391, 0.2461], ["H", "2a", 0.2443, 0.1648, 0.7475], ["H", "2a", 0.2283, 0.5464, 0.6506], ["H", "2a", 0.2995, 0.2407, 0.3052], ["H", "2a", 0.329, 0.8717, 0.5532], ["H", "2a", 0.3445, 0.4135, 0.7887], ["H", "2a", 0.3575, 0.3087, 0.507], ["H", "2a", 0.3526, 0.8318, 0.1398], ["H", "2a", 0.422, 0.9731, 0.3968], ["H", "2a", 0.468, 0.0334, 0.6037], ["H", "2a", 0.47, 0.5261, 0.0796], ["H", "2a", 0.475, 0.6727, 0.8308], ["O", "2a", 0.0614, 0.0276, 0.3932], ["O", "2a", 0.2015, 0.993, 0.1669], ["O", "2a", 0.4442, 0.7525, 0.1425], ["N", "2a", 0.0956, 0.4747, 0.8447], ["F", "2a", 0.2451, 0.7832, 0.8436]], "relaxed_in": "r²SCAN+rVV10", "starting_structure": "a measured one from the Crystallography Open Database"}, "ground_state": {"method": "r²SCAN+rVV10", "program": "dft", "energy_above_hull_meV_per_atom": 154, "band_gap_eV": 5.45, "magnetic_order": "none"}, "notes_on_the_results": {"notes": ["Spin–orbit coupling doesn't change the gap in r²SCAN on this structure, and so is taken not to change HSE06's.", "The remaining notes are on the crystal's structure and ground state.", "Its volume ends 5% smaller than in the measured structure from which it began. The calculation leaves out thermal and zero-point expansion."]}, "run_times": {"this_property": ["HSE06 single point with band energies (66 atoms, 12 k-points, bands at 7 k-points): 51 s on 16 vCPUs (AMD EPYC).", "r²SCAN single point, 2 runs (66 atoms): 13 s (3×3×3 k-mesh) and 21 s (90 k-points) on 16 vCPUs (AMD EPYC).", "r²SCAN single point with band energies, 3 runs (66 atoms, 3×3×3 k-mesh): from 15 s (bands at 10 k-points) to 37 s (bands at 54 k-points) on 16 vCPUs (AMD EPYC), summing to 73 s.", "r²SCAN+SOC single point with band energies (66 atoms, 3×3×3 k-mesh, with a search for the band edges over many further k-points): 3.4 min on 16 vCPUs (AMD EPYC).", "Together these used 96 vCPU-minutes.", "Of these, the runs added for a study of the band edges with spin–orbit coupling (methods run: r²SCAN, r²SCAN+SOC) used 82 vCPU-minutes.", "A calculation may also rest on runs that weren't added for it."]}}